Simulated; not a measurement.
{"formula": "Mg3NiPt2", "space_group": "Cmmm", "property": "plasma frequency and Fermi velocity", "method": {"name": "r²SCAN", "program": "The DFT code and BoltzTraP2 26.3.1", "known_error": "In our tests on 28 metals, its plasma frequencies missed the measured ones by 13% in the median and were mostly too high, most of all in the magnets Fe and FeSn, at 1.7 and 2.6 times the measured."}, "notes": ["BoltzTraP2 interpolated the bands from 375 irreducible k-points. The sums over the Fermi surface are at 300 K, without spin–orbit coupling. The plasma frequency is Drude's, unscreened. All electrons are taken to have one mean free path λ, which isn't calculated. Correlations that make electrons heavier are left out."], "values": {"plasma_frequency_eV": 6.2, "rms_fermi_velocity_1e5_m_per_s": 9.85, "resistivity_times_mean_free_path_1e-16_ohm_m2": 13.0, "lowest_plasma_frequency_eV": 5.64, "highest_plasma_frequency_eV": 7.01, "resistivity_times_mean_free_path_along_best_axis_1e-16_ohm_m2": 10.0, "resistivity_times_mean_free_path_along_worst_axis_1e-16_ohm_m2": 15.4}, "structure": {"cell": {"a": 4.153, "b": 12.472, "c": 3.46}, "sites": [["Mg", "2a", 0, 0, 0], ["Mg", "4i", 0, 0.3348, 0], ["Ni", "2c", 0.5, 0, 0.5], ["Pt", "4j", 0, 0.1633, 0.5]], "relaxed_in": "r²SCAN", "starting_structure": "a calculated one from the Alexandria database"}, "ground_state": {"method": "r²SCAN", "program": "dft", "energy_above_hull_meV_per_atom": 39, "magnetic_order": "none"}, "notes_on_the_results": {"notes": ["The plasma frequency is 7.01 eV along c, 5.87 along b and 5.64 along a, with a root mean square of 6.20. On their own k-mesh, these sums have 0.23 states per eV and atom at the Fermi level.", "The resistivity times λ is 10.0 × 10⁻¹⁶ Ω m² along c, 15.1 along b and 15.4 along a, with a harmonic mean of 13.0."]}, "run_times": {"this_property": ["r²SCAN single point with band energies, 2 runs (6 atoms, 480 k-points): 16 s (bands at 156 k-points) and 19 s (bands at 320 k-points) on 4 vCPUs (AMD EPYC).", "r²SCAN single point with band energies (6 atoms, 480 k-points, bands at 375 k-points): 8 s on 16 vCPUs (AMD EPYC).", "BoltzTraP2, band interpolation and Boltzmann transport, 2 runs (6 atoms, 5 bands): 12 s (375 irreducible k-points) and 14 s (156 irreducible k-points) on 4 vCPUs (AMD EPYC).", "Together these used 6.2 vCPU-minutes."]}}